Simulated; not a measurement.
{"formula": "Y2Pt5Si2", "space_group": "P4/mmm", "property": "relaxed structure and formation energy", "method": {"name": "r²SCAN", "program": "our DFT code", "known_error": "On alloys and other crystals with few anions or none in our tests, it missed measured formation enthalpies by 0.05 eV per atom and volumes by 1.5% on average. Its competing phases and elements may have used any of our builds. Put on one zero, their energies agreed within 0.13 meV per atom in nine of ten, but about one magnetic run in fifty ended in another state."}, "notes": ["A learned potential took the relaxation's first steps, and DFT finished it. No distortion of lower symmetry was looked for, except any that an order of spins or orbitals brings, so the crystal may be unstable against one.", "The values with spin–orbit coupling rest on a further run, with no atom moved. All the others leave it out. In our tests on six compounds, our DFT code and VASP differed by 0.01 eV per atom on average in the coupling's effect on the formation energy.", "The hull is built from a list of measured and predicted phases of these elements, in the same method. Most of those were relaxed by a learned potential and then loosely by DFT, which in a few left the potential's cell as it was.", "In our tests the cohesive energies of 22 transition metals missed by 0.4 eV per atom on average, and a compound carries its elements' errors in proportion.", "The states at the Fermi level are averaged over about 0.1 eV.", "A label such as Y1 counts that element's sites, in the structure's order.", "The formation energy is relative to hcp Y (ferromagnetic in r²SCAN, unlike the real metal; the moments lower that metal by about 40 meV per Y atom), fcc Pt and diamond Si.", "Our list of phases has no other structure of this formula, so none was compared."], "structure": {"cell": {"a": 4.148, "c": 8.966}, "sites": [["Y", "1a", 0, 0, 0], ["Y", "1b", 0, 0, 0.5], ["Pt", "1c", 0.5, 0.5, 0], ["Pt", "4i", 0, 0.5, 0.2343], ["Si", "2h", 0.5, 0.5, 0.3693]], "relaxed_in": "r²SCAN", "before_relaxation": {"source": "a calculated one from the Alexandria database", "space_group": "P4/mmm", "cell": {"a": 4.183, "c": 8.992}, "sites": [["Y", "1a", 0, 0, 0], ["Y", "1b", 0, 0, 0.5], ["Pt", "1c", 0.5, 0.5, 0], ["Pt", "4i", 0, 0.5, 0.235], ["Si", "2h", 0.5, 0.5, 0.369]]}}, "values": {"formation_energy_eV_per_atom": -1.168, "energy_above_hull_meV_per_atom": 31, "cohesive_energy_eV_per_atom": 6.28, "band_gap_eV": 0.0, "states_at_fermi_level_per_eV_per_atom": 0.41, "unenhanced_sommerfeld_coefficient_mJ_per_K2_per_mol_of_atoms": 0.97, "density_g_per_cm3": 13.02, "volume_Å3_per_atom": 17.14, "magnetic_order": "none", "formation_energy_with_spin_orbit_eV_per_atom": -1.134, "band_gap_with_spin_orbit_eV": 0.0, "states_at_fermi_level_with_spin_orbit_per_eV_per_atom": 0.42, "dimensions_of_bonding": 3, "is_polar": false, "nearest_neighbours_Å": {"Si–Si": 2.34, "Pt–Si": 2.4, "Y–Pt": 2.93}, "neighbours": {"Y1": "12 Pt (4 at 2.93 and 8 at 2.95 Å) [cuboctahedron]", "Y2": "8 Pt at 3.16 Å and 8 Si at 3.16 Å", "Pt1": "4 Y at 2.93 Å and 8 Pt at 2.95 Å", "Pt2": "2 Si at 2.40 Å (119° apart), 6 Pt (4 at 2.93 and 2 at 2.95 Å) and 4 Y (2 at 2.95 and 2 at 3.16 Å)", "Si": "1 Si at 2.34 Å, 4 Pt at 2.40 Å and 4 Y at 3.16 Å"}, "lowest_mixture_of_other_formulas": [{"formula": "YPt3Si", "space_group": "P4mm", "share_of_atoms": 0.556, "formation_energy_eV_per_atom": -1.163, "structure_is_by_analogy": true}, {"formula": "YPt2Si", "space_group": "Pnma", "share_of_atoms": 0.444, "formation_energy_eV_per_atom": -1.244, "structure_is_from": "the Materials Project"}], "energy_above_that_mixture_meV_per_atom": 31}, "notes_on_the_results": {"notes": ["The relaxed crystal is itself among the listed phases, one from Alexandria.", "No lower state came from starting with parallel spins."]}, "run_times": {"relaxation_and_ground_state": ["The learned potential PET-MAD, first guess at the structure, which DFT may not use (9 atoms): 10 s on 4 vCPUs (Intel Xeon).", "Our DFT code, r²SCAN single point, 5 runs (9 atoms): from 8 s (64 k-points, spin-polarised) to 20 s (576 k-points) on 4 vCPUs (AMD EPYC), summing to 68 s.", "Our DFT code, r²SCAN relaxation, 2 runs (9 atoms): 10 s (294 k-points, 6 steps) and 11 s (576 k-points, 5 steps) on 16 vCPUs (AMD EPYC).", "Our DFT code, r²SCAN single point with band energies (9 atoms, 294 k-points, bands at 148 k-points): 6 s on 16 vCPUs (AMD EPYC).", "Our DFT code, r²SCAN single point with density of states (9 atoms, 128 k-points, 1,024-point k-mesh for the density of states): 20 s on 4 vCPUs (AMD EPYC).", "Our DFT code, r²SCAN+SOC single point with density of states (9 atoms, 128 k-points, 1,024-point k-mesh for the density of states): 16 s on 16 vCPUs (AMD EPYC).", "Together these used 18 vCPU-minutes."]}}